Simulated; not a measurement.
{"formula": "Ag5Br7", "space_group": "P-1", "property": "orbital make-up of the electronic states", "method": {"name": "r²SCAN+rVV10, with Löwdin's projections of the states", "program": "our DFT code", "known_error": "In our tests on 61 crystals, our DFT code and VASP agreed within 0.05 eV on a centre and 1 point on a share nine times in ten, but another choice of orbitals often changes a share by 10 to 60% of itself, and typically moves a centre by 0.1 eV, or by 0.3 for an early metal's d and 0.7 for a metal's p."}, "notes": ["Our DFT code projects the states on free atoms' orbitals, made orthogonal by Löwdin's method, and our own script averages over energy, so counts and shares are approximate.", "A shell's centre is the mean energy of the middle 80% of its filled states, over all its element's atoms, and its marks are the means around their 10% and 90% points. Its count includes its share of the bonds, so a formally empty shell has one too.", "Energies are from the Fermi level, and states are counted down to −12 eV, or −17 for Br 4p. A shell may have gaps between its marks, so its centre is a mean and needn't be a level. Weight in a distant band can pull a mark far out, and the centre too.", "Densities of states are of both spins, and are converged to about 5%, except beside narrow peaks and in dips. Those at the Fermi level are averaged over about 0.1 eV, so beside a steep edge they take in its tail.", "The rest of the states lies in shells that aren't named, such as most elements' outer s, or in no orbital, as between the atoms. Most metals' empty p shells aren't projected on, so their neighbours' counts and shares take in part of that weight.", "These states are calculated without spin–orbit coupling, which would split Br 4p."], "caution": "The crystal's structure or ground state is in some doubt; see the notes after the results.", "structure": {"cell": {"a": 3.827, "b": 6.641, "c": 12.74, "alpha": 75.39, "beta": 81.85, "gamma": 75.12}, "sites": [["Ag", "1a", 0, 0, 0], ["Ag", "2i", 0.1983, 0.4, 0.1646], ["Ag", "2i", 0.3637, 0.2229, 0.5814], ["Br", "1b", 0, 0, 0.5], ["Br", "2i", 0.1965, 0.8982, 0.7893], ["Br", "2i", 0.2706, 0.5388, 0.3594], ["Br", "2i", 0.3744, 0.3047, 0.9278]], "relaxed_in": "r²SCAN+rVV10", "starting_structure": "a calculated one from the Alexandria database"}, "values": {"filled_shells": {"Ag 4d": {"electrons_per_atom": 9.8, "centre_eV": -2.99, "lower_mark_eV": -4.3, "upper_mark_eV": -1.4}, "Br 4p": {"electrons_per_atom": 5.5, "centre_eV": -2.64, "lower_mark_eV": -4.7, "upper_mark_eV": -0.6}}, "states_at_the_fermi_level_per_eV_per_atom": 0.57, "mean_states_per_eV_per_atom_in_ranges_from_the_fermi_level": {"−1.5 to 0 eV": 0.92, "−0.3 to 0 eV": 0.74, "0 to 0.3 eV": 0.54, "0 to 1.5 eV": 0.11}, "shares_at_the_fermi_level_percent": {"Br 4p": 65, "Ag 4d": 33, "the rest": 2}, "states_at_the_fermi_level_per_eV_per_atom_of_its_element": {"Ag 4d": 0.45, "Br 4p": 0.63}}, "ground_state": {"method": "r²SCAN+rVV10", "program": "our DFT code", "energy_above_hull_meV_per_atom": 16, "magnetic_order": "none"}, "notes_on_the_results": {"notes": ["Within 1.5 eV of the Fermi level the density of states, per eV and atom and averaged over about 0.1 eV, is highest (1.12) at −1.10 eV. Within 1.5 eV of the Fermi level it is lowest (0.000) at +1.40 eV.", "The remaining notes are on the crystal's structure and ground state.", "The crystal's relaxation moved far from the starting structure.", "By the formula's charges, there are holes on its Ag or its anions, which r²SCAN+rVV10 may spread too far. So the real crystal may have moments or a gap, as most other salts with such holes do in our calculations."]}, "run_times": {"this_property": ["Our DFT code, r²SCAN+rVV10 single point with density of states (12 atoms, 180 k-points, 1,188-point k-mesh for the density of states): 3.2 min on 16 vCPUs (Intel Xeon)."]}}